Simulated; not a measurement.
{"formula": "Ta2C", "space_group": "P-3m1", "property": "relaxed structure and ground state", "method": {"name": "PBE0", "program": "dft", "in_general": "The crystal is relaxed with density functional theory in a plane-wave PAW code, using PBE0, a hybrid functional with a quarter of exact exchange, with spin. DFT starts from a learned potential's guess (PET-MAD or PET-OMat) where that lies near the starting structure, and from the starting structure too where the guess goes far. A few collinear magnetic orders are tried wherever a moment survives, and the relaxation keeps the starting symmetry unless such an order lowers it. All this is at 0 K, for perfectly ordered crystals, without zero-point energy, spin–orbit coupling, a Hubbard U or long-range dispersion forces. Here r²SCAN relaxes each crystal first and searches its magnetic orders. PBE0 then relaxes it again on a coarser k-mesh, and its energy is corrected to the usual mesh by the change that r²SCAN shows between the two. In HSE06, where we tested it, that leaves an error of about 2 meV per atom in an insulator, and up to 20 in a metal. Where both functionals give a crystal no moments and a gap of over 0.15 eV, and r²SCAN shows that the coarser mesh displaces its structure, that is corrected in the same way."}, "notes": ["PBE0 began from r²SCAN's result, and ran on a coarser k-mesh. Its energy is corrected to the usual mesh by the change that r²SCAN shows between the two, which in a metal leaves it uncertain by 5 to 20 meV per atom."], "structure": {"cell": {"a": 3.108, "c": 4.924}, "sites": [["Ta", "2d", "1/3", "2/3", 0.2529], ["C", "1a", 0, 0, 0]], "relaxed_in": "PBE0", "starting_structure": "a measured one from the Crystallography Open Database", "before_relaxation": {"space_group": "P-3m1", "cell": {"a": 3.106, "c": 4.946}, "sites": [["Ta", "2d", "1/3", "2/3", 0.252], ["C", "1a", 0, 0, 0]]}}, "values": {"volume_Å3_per_atom": 13.73, "density_g_per_cm3": 15.07, "formation_energy_eV_per_atom": -0.789, "band_gap_eV": 0.0, "magnetic_order": "none"}, "measured": ["Measured at an unlisted temperature: a = 3.106 Å and c = 4.946 Å (Zeitschrift für Kristallographie - New Crystal Structures 216, 329, 2001; COD 8101059). The relaxed volume is 0.3% smaller. In the measured cell, the relaxed fractional coordinates put every atom within 0.01 Å of its measured place."], "notes_on_the_results": {"notes": ["Relaxed Ta₂C: space group P-3m1, 3 atoms in the primitive cell, 13.73 Å³ per atom, 15.07 g/cm³", "Neighbours: Ta has 3 C at 2.18 Å and 12 Ta (3 at 3.02, 3 at 3.07 and 6 at 3.11 Å). C has 6 Ta at 2.18 Å [CTa₆ octahedron].", "Formation energy: −0.789 eV per atom, from bcc Ta (space group Im-3m) and graphite (space group P6_3/mmc).", "Magnetism: no moments. No lower state with moments came from a search in r²SCAN, or from a start with high spins in PBE0.", "r²SCAN had relaxed the crystal to 13.80 Å³ per atom.", "Band gap (PBE0): none, so it is a metal."]}, "run_times": {"this_calculation": ["r²SCAN single point, 6 runs (3 atoms): from 2 s (847 k-points, light settings) to 13 s (6,174 k-points) on 4 vCPUs, summing to 40 s.", "r²SCAN relaxation (3 atoms, 1,125 k-points, 6 steps): 10 s on 4 vCPUs (Intel Xeon).", "r²SCAN relaxation (3 atoms, 6,174 k-points, 5 steps): 8 s on 16 vCPUs (AMD EPYC).", "PBE0 single point, 3 runs (3 atoms, 700 k-points): from 20 s to 44 s (spin-polarised) on 16 vCPUs (AMD EPYC), summing to 95 s.", "PBE0 relaxation (3 atoms, 700 k-points, 5 steps): 4.1 min on 16 vCPUs (Intel Xeon).", "Together these used 96 vCPU-minutes."]}}